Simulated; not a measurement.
{"formula": "Ba2Nd2Fe4O11", "space_group": "Cmmm", "property": "magnetic ground state among collinear orders", "method": {"name": "r²SCAN+U (U = 2.5 eV on Fe)", "program": "our DFT code", "known_error": "On oxides and halides with a U in our tests, it told rightly whether a magnet has a net moment or is an antiferromagnet in 158 of 184, missed measured ordered moments by 0.3 μB on average, and gave an order to 10 of 11 that really have none. Its competing phases and elements may have used any of our builds. Put on one zero, their energies agreed within 0.13 meV per atom in nine of ten, but about one magnetic run in fifty ended in another state."}, "notes": ["The moments are spins alone, and a site's is that within a sphere whose radius is about 0.4 of its atom's shortest bond.", "A label such as Fe1 counts that element's sites, in the structure's order.", "Nd is calculated as trivalent, with its 4f electrons held in the core, so their moment and levels are left out. Its PAW file is pslibrary's, regenerated with an added f projector that was set by agreement with VASP.", "In our tests on oxides, the gap in r²SCAN with a U missed measured ones by 0.5 eV on average, and was about as often too wide as too narrow."], "caution": "Some of these results are doubtful; see the notes after them.", "structure": {"cell": {"a": 7.988, "b": 15.589, "c": 3.906}, "sites": [["Ba", "4e", 0.25, 0.25, 0], ["Nd", "4g", 0.27, 0, 0], ["Fe", "4j", 0, 0.125, 0.5], ["Fe", "4j", 0, 0.3761, 0.5], ["O", "2c", 0.5, 0, 0.5], ["O", "4i", 0, 0.0922, 0], ["O", "4i", 0, 0.3817, 0], ["O", "4j", 0, 0.2473, 0.5], ["O", "8q", 0.2411, 0.1055, 0.5]], "relaxed_in": "r²SCAN+U (U = 2.5 eV on Fe)", "starting_structure": "a calculated one from the Materials Project"}, "values": {"magnetic_order_without_4f_moments": "antiferromagnetic", "kind_of_order_is_decided_in_this_method": true, "net_moment_without_4f_moments_μB_per_formula_unit": 0.0, "site_moments_without_4f_moments_μB": {"Fe1": [3.76, -3.76], "Fe2": [3.83, -3.83], "O4": [0.08, -0.08], "O5": [0.04, -0.04]}, "list_of_orders": [{"order": "the ground state's order (spins opposed in all of the Fe2–Fe2 pairs at 3.87 Å, all of the other Fe1–Fe1 pairs at 3.92 Å, all of the bridged Fe1–Fe1 pairs at 3.92 Å, all of the Fe2–Fe2 pairs at 3.92 Å, all of the Fe1–Fe2 pairs at 3.94 Å and all at 4.00 Å)", "energy_meV_per_magnetic_atom": -289}, {"order": "spins opposed in none of the Fe2–Fe2 pairs at 3.87 Å, none of the other Fe1–Fe1 pairs at 3.92 Å, all of the bridged Fe1–Fe1 pairs at 3.92 Å, all of the Fe2–Fe2 pairs at 3.92 Å, all of the Fe1–Fe2 pairs at 3.94 Å and all at 4.00 Å", "energy_meV_per_magnetic_atom": -257}, {"order": "spins opposed in all of the Fe2–Fe2 pairs at 3.87 Å, none of the other Fe1–Fe1 pairs at 3.92 Å, all of the bridged Fe1–Fe1 pairs at 3.92 Å, all of the Fe2–Fe2 pairs at 3.92 Å, all of the Fe1–Fe2 pairs at 3.94 Å and half at 4.00 Å", "energy_meV_per_magnetic_atom": -254}, {"order": "parallel spins", "energy_meV_per_magnetic_atom": 0}]}, "ground_state": {"method": "r²SCAN+U", "program": "our DFT code", "energy_above_hull_meV_per_atom": 2}, "notes_on_the_results": {"notes": ["By their coarse meshes of k-points, the list's energies can be several meV off.", "Spins are opposed in all of the Fe2–Fe2 pairs at 3.86 Å and in all of the Fe1–Fe1 pairs at 3.90 Å. The pairs that O bridges at over 140° are Fe–O–Fe at 3.86 to 3.99 Å (151 to 180°), all opposed.", "This is the lowest state found from 27 collinear starts. The list's distances and energies, per Fe, are from rougher runs with fewer k-points, on the structure relaxed from parallel spins. With the two compared states relaxed and with the full k-points, this state lies 294 meV per Fe below parallel spins. The list leaves out further states, from −235 up."]}}